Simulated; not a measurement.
{"formula": "Cs2Ag2ThSe4", "space_group": "C2/m", "property": "effective masses", "method": {"name": "r²SCAN+rVV10 without spin–orbit coupling or phonons, as the bare bands' conductivity masses, averaged over each edge's carriers at 300 K", "program": "The DFT code and BoltzTraP2 26.3.1", "known_error": "We have no test on the bands of thorium, whose masses depend strongly on the functional."}, "notes": ["A carrier's mass is the harmonic mean over directions.", "The distance to the next band is the least at one k-point, among the states within 0.1 eV of the edge.", "Values are capped at 50 mₑ. A heavier mass is only rough, and the interpolation's noise can make it far too light.", "In reality an actinide's 5f bands are much changed by spin–orbit coupling and by correlation, which are left out, so the figures for any edge that is made of them are only a rough guide.", "The remaining notes are on the crystal's structure and ground state.", "r²SCAN+rVV10 puts Cu's and Ag's filled d levels too high, so such a compound's gap is typically 0.6 to 1.1 eV too narrow, and can close."], "structure": {"cell": {"a": 15.749, "b": 4.342, "c": 8.445, "beta": 108.78}, "sites": [["Cs", "4i", 0.1367, 0, 0.5685], ["Ag", "4i", 0.3174, 0, 0.0152], ["Th", "2a", 0, 0, 0], ["Se", "4i", 0.192, 0, 0.1809], ["Se", "4i", 0.4856, 0, 0.2271]], "relaxed_in": "r²SCAN+rVV10", "starting_structure": "a calculated one from the Alexandria database"}, "values": {"electron_mass_mₑ": 0.72, "electron_masses_by_direction_mₑ": {"along b": 0.5, "at 11° from c": 0.58, "at 11° from the normal to the bc plane": 2.3}, "electron_density_of_states_mass_mₑ": 0.81, "effective_density_of_conduction_states_at_300_K_per_cm3": 1.8e+19, "conduction_bottom_at": "Γ", "distance_to_the_next_conduction_band_eV": 0.52, "hole_mass_mₑ": 0.99, "hole_masses_by_direction_mₑ": {"along b": 0.39, "along a": 2.1, "normal to the ab plane": "over 50"}, "hole_density_of_states_mass_mₑ": 2.7, "effective_density_of_valence_states_at_300_K_per_cm3": 1.1e+20, "valence_top_at": "Γ", "distance_to_the_next_valence_band_eV": 0.37}, "ground_state": {"method": "r²SCAN+rVV10", "program": "dft", "energy_above_hull_meV_per_atom": 0, "magnetic_order": "none"}, "notes_on_the_results": {"notes": ["Holes, whose edge lies at Γ: 0.39 mₑ along b, 2.11 along a and 630 normal to the ab plane, with a harmonic mean of 0.99. Their density-of-states mass, with all bands and valleys, is 2.70 mₑ. At the edge's own wavevector, the next band lies 0.50 eV lower. Among the states within 0.1 eV of the edge, that vertical distance falls to about 0.37 eV."]}, "run_times": {"this_property": ["r²SCAN+rVV10 single point with band energies, 5 runs (9 atoms, 36 k-points): from 5 s (bands at 58 k-points) to 26 s (bands at 320 k-points) on 16 vCPUs, summing to 78 s.", "BoltzTraP2, band interpolation and Boltzmann transport (9 atoms, 3 bands, 448 irreducible k-points): 5 s on 4 vCPUs (Intel Xeon).", "Together these used 21 vCPU-minutes."]}}